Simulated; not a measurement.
{"formula": "InAlF6", "space_group": "R-3", "property": "infrared spectrum", "method": {"name": "r²SCAN, from the harmonic vibrations at Γ and the Born charges", "program": "dft", "known_error": "In our tests of r²SCAN on 200 measured infrared and Raman lines of 41 crystals, half of the frequencies were within 1.6% and nine in ten within 7%, soft ones worst, but no intensity was compared with a measurement."}, "notes": ["By symmetry, the optical modes are 3Ag + 3Eg, seen in Raman spectra alone; and 4Au + 4Eu, seen in infrared spectra alone.", "Only a few kinds of bond are examined in naming a mode's motion, so it may also stretch others.", "The lines are at their harmonic, transverse frequencies. Stability away from Γ wasn't calculated. Intensities are areas, averaged over directions and for a mole of the formula as it's written. A relative one has the largest as 100, and is null where symmetry forbids the line. Brackets give the direction of the field that is absorbed. Only the main shares of the kinetic energy are given.", "The remaining notes are on the crystal's structure and ground state.", "The gap of a halide in r²SCAN is typically 25 to 35% too narrow, by our tests."], "values": {"infrared_active_lines": 8, "strongest_line_cm-1": 598, "its_intensity_km_per_mol": 1016, "total_intensity_km_per_mol": 2468, "highest_polar_longitudinal_frequency_cm-1": 725, "lines": [{"frequency_cm-1": 132, "symmetry": "Eg", "relative_intensity": null, "raman_active": true, "kinetic_energy": "F 100%", "motion": "turns AlF₆ groups"}, {"frequency_cm-1": 176, "symmetry": "Au (∥ c)", "relative_intensity": 12, "raman_active": false, "kinetic_energy": "F 67%, In 33%"}, {"frequency_cm-1": 176, "symmetry": "Eu (⊥ c)", "relative_intensity": 13, "raman_active": false, "kinetic_energy": "F 80%, In 20%", "motion": "bends AlF₆ groups"}, {"frequency_cm-1": 219, "symmetry": "Ag", "relative_intensity": null, "raman_active": true, "kinetic_energy": "F 100%", "motion": "turns AlF₆ groups"}, {"frequency_cm-1": 234, "symmetry": "Eu (⊥ c)", "relative_intensity": 19, "raman_active": false, "kinetic_energy": "F 69%, In 24%", "motion": "bends AlF₆ groups"}, {"frequency_cm-1": 279, "symmetry": "Au (∥ c)", "relative_intensity": 11, "raman_active": false, "kinetic_energy": "F 89%", "motion": "bends AlF₆ groups"}, {"frequency_cm-1": 312, "symmetry": "Ag", "relative_intensity": null, "raman_active": true, "kinetic_energy": "F 100%", "motion": "bends AlF₆ groups"}, {"frequency_cm-1": 334, "symmetry": "Eg", "relative_intensity": null, "raman_active": true, "kinetic_energy": "F 100%", "motion": "bends AlF₆ groups"}, {"frequency_cm-1": 437, "symmetry": "Au (∥ c)", "relative_intensity": 1, "raman_active": false, "kinetic_energy": "Al 47%, F 37%, In 16%", "motion": "bends AlF₆ groups"}, {"frequency_cm-1": 444, "symmetry": "Eu (⊥ c)", "relative_intensity": 26, "raman_active": false, "kinetic_energy": "Al 50%, F 39%", "motion": "bends AlF₆ groups"}, {"frequency_cm-1": 446, "symmetry": "Eg", "relative_intensity": null, "raman_active": true, "kinetic_energy": "F 100%", "motion": "stretches Al–F antisymmetrically"}, {"frequency_cm-1": 597, "symmetry": "Au (∥ c)", "relative_intensity": 61, "raman_active": false, "kinetic_energy": "F 62%, Al 37%", "motion": "stretches Al–F antisymmetrically"}, {"frequency_cm-1": 598, "symmetry": "Eu (⊥ c)", "relative_intensity": 100, "raman_active": false, "kinetic_energy": "F 68%, Al 31%", "motion": "stretches Al–F antisymmetrically"}, {"frequency_cm-1": 643, "symmetry": "Ag", "relative_intensity": null, "raman_active": true, "kinetic_energy": "F 100%", "motion": "stretches Al–F symmetrically"}]}, "structure": {"cell": {"a": 5.067, "c": 13.488}, "sites": [["In", "3a", 0, 0, 0], ["Al", "3b", 0, 0, 0.5], ["F", "18f", 0.027, 0.3944, 0.2441]], "relaxed_in": "r²SCAN", "starting_structure": "a calculated one from the Alexandria database"}, "ground_state": {"method": "r²SCAN", "program": "dft", "energy_above_hull_meV_per_atom": 0, "magnetic_order": "none"}, "notes_on_the_results": {"notes": ["The Born charges, as means over directions and each element's atoms, are 3.18 for In, 3.08 for Al and −1.04 for F. A line's dipole needn't follow from the mean Born charges, since their principal values run from −1.65 to −0.71 for F."]}, "run_times": {"this_property": ["r²SCAN DFPT Γ-point phonons, permittivity and Born charges with their ground state (8 atoms, 98 k-points, further k-points of its own for the field's response): 11 s on 16 vCPUs (AMD EPYC)."]}}